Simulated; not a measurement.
{"material": "amorphous Al₂₉Si₂₇B₂₃Ca₂₁ oxide", "family": "silicate glasses and oxynitrides", "design": {"base": "Si", "second": "Al", "second_percent": 29, "third": "Ca", "third_percent": 21, "fourth": "B", "fourth_percent": 23, "nitrogen": 0}, "nominal_atomic_percent": {"Al": 11.46, "B": 9.09, "Ca": 8.3, "O": 60.47, "Si": 10.67}, "method": "One cell of this glass, which learned potentials quenched from the melt and DFT then relaxed. One cell's values scatter about the glass's. Springs kept the hot anions from pairing. So fast a quench leaves more disorder than a real glass has, and the composition may really crystallise or unmix. VASP then calculated the cells in r²SCAN+rVV10 at one k-point, without spin. A cell counts as relaxed if no force is over 0.15 eV/Å. A learned potential proposes how the ions follow a strain or a field, and directions in which it slides are pinned. That can leave one cell's modulus a fifth too high. The moduli are Voigt's averages, an upper bound. Neighbours are counted within 1.32 times the cation's usual distance to its three nearest anions, and their means are over the cations. The mean bond length averages each kind of bond's median. The formation energy is from the elements' crystals and molecules, whose runs had their own cutoff and k-meshes, with no correction. The electrons' responses are plain r²SCAN's. The spectrum is of independent electrons on a finer mesh, with the empty bands raised by HSE06's shift. Tauc's line is fitted where α is 30,000 to 200,000 per cm, and no gap is given where it ends well below the cells' lowest transitions. The index is at 633 nm, from ε∞ in a finite field, with that spectrum's dispersion.", "check_against_measurements": {"summary": "Against measurements on dense films and bulk glasses of oxides and oxynitrides, this method's mean error, and its root-mean-square error in a change, were: density 1% low and 5% (45 cases); Young's modulus 18% low and 21% (29 cases); index 1% high and 3% (34 cases); dielectric constant κ 3% low and 37% (76 cases); Tauc gap 13% low and 23% (31 cases, and 1 with no value). Over amorphous materials of all sorts, they were 1% high and 2% for 50 bond lengths, and 1% high and 13% for 53 coordination numbers. No formation energy or thermal conductivity was compared.", "properties": {"density": {"bar": "met", "least_change_taken_as_resolved": "12%"}, "Young's modulus": {"bar": "missed, with an error in a change of 21% (23% among films), against a bar of 11% and 64% for predicting no change", "least_change_taken_as_resolved": "26%"}, "refractive index": {"bar": "missed, with an error in a change of 4.1% among films, against a bar of 3.5% and 19% for predicting no change", "least_change_taken_as_resolved": "7%"}, "dielectric constant κ": {"bar": "missed, with an error in a change of 37% (45% among films), against a bar of 15% and 90% for predicting no change", "least_change_taken_as_resolved": "45%"}, "Tauc gap": {"bar": "missed, with an error in a change of 23%, against a bar of 9% and 39% for predicting no change", "least_change_taken_as_resolved": "26%"}, "mean bond length": {"bar": "missed, with an error in a change of 2.7% among films, against a bar of 2% and 22% for predicting no change", "least_change_taken_as_resolved": "4%"}, "mean coordination number": {"bar": "missed, with an error in a change of 13% (15% among films), against a bar of 10% and 69% for predicting no change", "least_change_taken_as_resolved": "17%"}}}, "atoms_in_the_cell": {"Al": 11, "B": 9, "Ca": 8, "O": 60, "Si": 11}, "density_g_per_cm3": 2.605, "youngs_modulus_gpa": 62.277, "mean_coordination": 4.385, "mean_bond_length_angstrom": 1.896, "formation_energy_ev_per_atom": -3.048, "static_dielectric_constant": 7.237, "refractive_index": 1.585, "tauc_gap_ev": 6.534, "bulk_modulus_gpa": 42.221, "shear_modulus_gpa": 24.828, "electronic_dielectric_constant": 2.477, "hse06_gap_between_levels_at_gamma_ev": 5.642, "failures": [], "structure_from_the_learned_potential": {"cubic_cell_side_angstrom": 10.841, "positions_angstrom": {"Al": [[4.449, 8.758, 3.458], [8.326, 4.793, 2.094], [4.821, 0.529, 4.853], [9.24, 7.171, 2.365], [7.068, 0.73, 9.244], [7.591, 6.906, 10.455], [10.622, 5.607, 10.764], [6.826, 6.583, 4.486], [6.29, 4.41, 10.378], [4.027, 4.152, 1.544], [2.848, 10.645, 8.99]], "B": [[1.019, 1.489, 8.306], [6.236, 9.228, 10.416], [2.056, 6.295, 6.05], [5.68, 6.167, 8.635], [4.169, 6.283, 3.578], [7.101, 1.544, 3.885], [8.873, 0.095, 3.003], [9.649, 6.129, 8.681], [0.059, 7.369, 4.732]], "Ca": [[10.66, 2.581, 4.8], [6.076, 9.185, 7.005], [9.967, 10.563, 7.643], [5.172, 1.168, 1.023], [9.279, 3.095, 8.126], [1.283, 5.558, 2.667], [4.726, 4.147, 5.272], [3.009, 4.23, 8.384]], "O": [[3.344, 2.574, 2.024], [9.338, 6.407, 7.389], [10.446, 5.056, 9.012], [8.499, 8.976, 7.538], [8.295, 3.147, 1.517], [4.587, 9.64, 4.946], [5.063, 6.509, 4.593], [8.454, 1.174, 3.754], [9.786, 5.712, 1.516], [5.056, 5.126, 9.276], [7.655, 3.476, 9.756], [7.016, 5.034, 5.349], [1.024, 6.759, 0.387], [5.591, 1.625, 9.049], [8.39, 1.006, 8.211], [3.929, 9.964, 2.262], [1.105, 0.173, 8.785], [0.964, 1.477, 0.87], [9.318, 6.827, 9.846], [3.68, 1.872, 4.549], [8.941, 3.21, 6.033], [9.822, 2.302, 10.327], [2.642, 5.13, 6.306], [7.903, 6.311, 3.13], [8.243, 8.05, 1.171], [3.216, 8.149, 0.416], [6.364, 9.932, 9.269], [6.085, 8.241, 2.941], [4.922, 7.059, 7.813], [5.481, 0.749, 6.496], [4.599, 3.222, 7.202], [8.097, 9.843, 2.91], [1.314, 2.549, 9.253], [1.438, 9.845, 1.488], [0.682, 4.105, 0.472], [1.609, 3.532, 3.796], [7.513, 7.679, 5.65], [4.07, 4.985, 3.116], [10.188, 8.081, 5.666], [2.403, 7.459, 6.715], [1.513, 0.997, 3.35], [3.304, 1.129, 7.981], [2.708, 6.615, 9.18], [9.043, 4.139, 3.7], [3.453, 9.138, 8.366], [10.613, 7.461, 3.398], [3.389, 7.31, 3.165], [10.104, 0.131, 2.44], [7.484, 1.134, 0.085], [3.186, 5.407, 0.662], [6.336, 9.889, 0.834], [6.13, 7.905, 10.502], [1.071, 6.459, 5.029], [7.006, 6.284, 8.809], [7.237, 5.482, 0.637], [6.842, 2.771, 4.417], [6.054, 0.768, 3.537], [3.376, 10.717, 10.681], [5.338, 3.472, 0.666], [0.349, 1.78, 7.173]], "Si": [[2.991, 9.638, 0.998], [7.107, 8.979, 1.952], [2.572, 2.292, 3.431], [8.836, 7.755, 6.592], [3.359, 7.59, 8.024], [2.576, 6.734, 10.828], [8.298, 2.515, 0.074], [0.52, 2.644, 10.71], [8.018, 3.857, 4.92], [4.787, 1.703, 7.652], [0.794, 0.378, 2.022]]}}, "structure_relaxed_by_dft": {"cubic_cell_side_angstrom": 10.813, "positions_angstrom": {"Al": [[4.415, 8.727, 3.469], [8.308, 4.79, 2.087], [4.804, 0.524, 4.854], [9.221, 7.171, 2.342], [7.062, 0.707, 9.218], [7.574, 6.893, 10.42], [10.601, 5.595, 10.737], [6.791, 6.608, 4.451], [6.274, 4.39, 10.365], [4.003, 4.122, 1.542], [2.853, 10.63, 8.965]], "B": [[1.03, 1.503, 8.291], [6.191, 9.186, 10.382], [2.042, 6.27, 6.027], [5.68, 6.155, 8.597], [4.131, 6.265, 3.566], [7.077, 1.55, 3.877], [8.839, 0.09, 2.994], [9.632, 6.106, 8.648], [0.056, 7.363, 4.718]], "Ca": [[10.634, 2.577, 4.83], [6.071, 9.164, 6.976], [9.962, 10.531, 7.628], [5.154, 1.157, 1.023], [9.239, 3.091, 8.105], [1.264, 5.529, 2.673], [4.725, 4.146, 5.261], [3.014, 4.212, 8.365]], "O": [[3.33, 2.545, 2.027], [9.323, 6.389, 7.356], [10.432, 5.031, 8.984], [8.482, 8.957, 7.539], [8.276, 3.141, 1.518], [4.565, 9.609, 4.956], [5.028, 6.504, 4.577], [8.433, 1.172, 3.754], [9.764, 5.708, 1.506], [5.059, 5.115, 9.25], [7.633, 3.455, 9.737], [6.991, 5.055, 5.316], [1.03, 6.752, 0.373], [5.588, 1.612, 9.044], [8.377, 1.001, 8.182], [3.914, 9.939, 2.274], [1.113, 0.182, 8.762], [0.968, 1.468, 0.879], [9.301, 6.795, 9.824], [3.662, 1.863, 4.561], [8.901, 3.219, 6.022], [9.812, 2.295, 10.299], [2.636, 5.106, 6.288], [7.886, 6.315, 3.112], [8.211, 8.041, 1.148], [3.234, 8.126, 0.411], [6.34, 9.89, 9.235], [6.054, 8.207, 2.95], [4.915, 7.043, 7.772], [5.495, 0.757, 6.482], [4.628, 3.234, 7.193], [8.054, 9.811, 2.91], [1.345, 2.55, 9.246], [1.429, 9.799, 1.48], [0.686, 4.101, 0.495], [1.587, 3.51, 3.789], [7.492, 7.682, 5.631], [4.039, 4.963, 3.107], [10.163, 8.084, 5.652], [2.394, 7.441, 6.682], [1.503, 0.966, 3.358], [3.308, 1.141, 7.95], [2.709, 6.6, 9.145], [9.031, 4.149, 3.687], [3.45, 9.123, 8.336], [10.583, 7.463, 3.383], [3.34, 7.291, 3.157], [10.064, 0.111, 2.42], [7.492, 1.102, 0.087], [3.193, 5.381, 0.641], [6.284, 9.853, 0.829], [6.089, 7.862, 10.476], [1.05, 6.431, 5.017], [7.008, 6.288, 8.766], [7.22, 5.469, 0.633], [6.818, 2.786, 4.393], [6.029, 0.766, 3.533], [3.372, 10.693, 10.657], [5.327, 3.451, 0.675], [0.349, 1.803, 7.164]], "Si": [[2.987, 9.61, 1.0], [7.065, 8.952, 1.947], [2.555, 2.269, 3.435], [8.814, 7.746, 6.575], [3.357, 7.576, 7.986], [2.583, 6.716, 10.794], [8.288, 2.495, 0.079], [0.536, 2.64, 10.693], [7.994, 3.875, 4.902], [4.799, 1.71, 7.637], [0.785, 0.361, 2.021]]}}, "run_times": ["melt and quench on the learned potential PET-MAD-S 1.6 (with VASP's single points, to correct its pressure), 6 runs (96 to 99 atoms): 4,585 to 6,387 s each on 4 vCPUs (AMD EPYC, Intel Xeon).", "r²SCAN+rVV10 relaxation in VASP, 6 runs (96 to 99 atoms): 367 to 2,418 s each on 16 vCPUs (AMD EPYC).", "r²SCAN response to a field in VASP, 4 runs (96 to 99 atoms): 1,032 to 2,149 s each on 16 vCPUs (AMD EPYC).", "r²SCAN+rVV10 force constants in VASP, 4 runs (96 to 99 atoms): 614 to 734 s each on 16 vCPUs (AMD EPYC, Intel Xeon).", "r²SCAN+rVV10 elastic constants in VASP, 6 runs (96 to 99 atoms): 733 to 1,232 s each on 16 vCPUs (AMD EPYC, Intel Xeon).", "HSE06 levels in VASP, 4 runs (96 to 99 atoms): 104 to 177 s each on 16 vCPUs (AMD EPYC, Intel Xeon).", "r²SCAN optical spectrum in VASP, 4 runs (96 to 99 atoms): 428 to 690 s each on 16 vCPUs (AMD EPYC, Intel Xeon).", "r²SCAN response to a field in VASP (again, by damped steps, as the Born charges had missed their sum rule) (96 atoms): 2,005 s on 16 vCPUs (AMD EPYC)."]}